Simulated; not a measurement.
{"subject": "A step of wet etching: the Si–Si bond of Si(SiH₃)₂(OH)–SiH₃, attacked in water by water, with 3 further water molecules", "context": "The cluster is a free molecule that stands for one site of silicon, with no lattice to hold it. The etchant is met in rinses and every aqueous bath. Clusters and etchants are crossed systematically, so this needn't be a workable etch, and one step's rate isn't a film's etch rate.", "cluster_smiles": "O[Si:1]([SiH3])([SiH3])[SiH3:2]", "etchant_smiles": "[OH2:3]", "numbered_atoms": "1 is the centre, 2 leaves it, and 3 or an atom like it attacks. Protons on N, O, S and halogens are free to move, so the names are of the starting forms.", "total_charge": 0, "method": {"search": "A learned potential (OrbMol-v2), with a correction for the solvent that we fitted to DFT, searched at random for the complexes, intermediates and saddles, with protons passing directly or by way of the other molecules. It kept only paths on which the named etchant breaks the named bond, though a water may bind the centre too, and which leave the cluster's other bonds whole. So an attack by another of the molecules, on another bond or on a capping group may be faster. Most of that search ran on a quicker network that we taught to copy the potential, which then refined the lowest. All structures are closed shells, so no path by way of radicals, or of the solid's own electrons and holes, was searched.", "structures_and_vibrations": "B3LYP-D4 in PySCF, in a C-PCM continuum of water with SMD's radii (but at least 2 Å for metals), then converged the lowest candidates, followed each saddle downhill to both its ends by relaxations in short steps, and gave the vibrations, by differences of its forces. Its basis is def2-SVP on H to F, and def2-TZVP on heavier atoms without the main groups' f functions, with diffuse functions on N, chalcogens and halogens. Every structure, vibration and energy here is from DFT or beyond. ", "energies": "Final energies are single points by PySCF, in the def2-TZVPD basis with density fitting, in SMD's continuum of water at 25 °C, with SMD18's radii for Br and I and at least 2 Å for each metal. Elements past Kr have def2's scalar-relativistic core potentials, and there is no other relativity, no spin–orbit coupling and no counterpoise correction. The second continuum is C-PCM, with 1.2 times the van der Waals radii (1.32 Å for H, and at least 2.4 Å for metals) and no surface tensions. The values in a vacuum are on the same structures. There most ions with two or more negative charges don't bind their last electrons, which only the basis holds in. CCSD(T) is a composite estimate of its basis limit in a vacuum, with ωB97M-V's solvation energy added: Hartree–Fock in quadruple zeta, MP2's correlation extrapolated from triple and quadruple zeta (both by PySCF), and Psi4's DLPNO-CCSD(T) less its local MP2 in triple zeta, with its normal cut-offs, but for a tight one on pairs and looser ones on triples. The bases are jun-cc-pV(n+d)Z for H, B to F and Al to Cl, cc-pwCVnZ for the d block, and aug-cc-pwCVnZ less its highest diffuse shell for the heavier p block, with core potentials from Cu on. The d block's outer cores and the heavier p block's d shells are correlated, and other cores are frozen. On 14 small reactions of ours, the local approximation was 0.014 eV (0.6% of their mean size) from canonical CCSD(T) on average, and at most 0.04 eV (3%), and bound every complex a little too weakly.", "charges_and_bond_orders": "Charges, Wiberg's bond orders (both in intrinsic atomic orbitals) and frontier levels are ωB97M-V's in SMD. Atoms are numbered by their lines in that point's own structure, and angles are in degrees.", "free_energies": "A free energy adds to each method's energy the zero-point and thermal terms of a rigid rotor and harmonic oscillator, with Grimme's free-rotor entropy for soft modes, at 1 mol/L. Each state is the lowest arrangement that was found for it, with no symmetry number or entropy of conformers, so values are for one bond. Changes of conformer and of hydrogen bonds, the moves of protons away from an intermediate's centre or within the reactants' and products' complexes, and a metal's uptake of water are all taken to be fast.", "barriers_and_rates": "The barrier is the largest rise in free energy along the path, from the separate reactants, their complex, or any intermediate that is reached before that rise's top. B3LYP-D4, with estimated thermal terms, judges which minima off the path are so reached. But where such a minimum seemed deep enough to raise the barrier, and its way in lay within about 30 kJ/mol of that top, ωB97M-V at 25 °C settles it for all methods. Every method's barrier is along the path that is lowest by ωB97M-V, which needn't be its own lowest. Rates are Eyring's, with no tunnelling or recrossing. The continuum is that of pure water at 25 °C at every temperature, which is a rough stand-in for a hot or concentrated bath, and its own entropy is counted in the energy. Bringing molecules together costs a gas's entropy here, so a barrier from the separate reactants probably grows too fast with temperature, by roughly 15 kJ/mol in 100 K, and these rates give no reliable activation energy."}, "known_errors": "These calculations missed their check against measurements, in every method. On 31 measured rates of molecules in water, ωB97M-V's barriers are 13 kJ/mol (17%) off on average, which is over a hundredfold in rate. It orders 49 of 53 clearly different pairs of molecules' rates rightly, but its differences are about as far off as the measured ones are large. Against 19 etch rates of Si, Ge and their compounds, each taken as one site's barrier, it's 27 kJ/mol (30%) off, and orders only 16 of 21 clear pairs rightly, so it doesn't predict selectivities. Its 22 activation energies are 30 kJ/mol (51%) too low on average. No molecule tested an oxidation, fluoride's attack on Si, or any bond of Si or Ge but Si–O, and nothing tested HfO₂, ZrO₂, a low-k film or any III–V compound but AlN. For Si–Si and Si–H bonds, ωB97M-V's barriers are 4 kJ/mol (5%) off on average against five etch rates of silicon, in baths with no oxidant. In our own tests, three new searches in place of the one, with an earlier and less thorough way of following them up, moved 102 barriers by 4 kJ/mol (6%) on average, 13 of them by over 10, and by at most 26. Converging and vibrating the structures again in a triple-zeta basis on every atom moved 21 smaller cases' barriers by 1.2 kJ/mol (1.4%) on average, and by at most 4. The forces leave out the grid's response. Adding it, on a finer grid, moved 34 structures' free energies by 0.3 kJ/mol on average (0.4% of a typical barrier), and by at most 3.", "separate_reactants": {"about": "The zero of every level is the cluster alone at 1 mol/L, and the etchant together with its waters at 13.8 mol/L, which is pure water's 55.3 shared among such clusters, each in the continuum.", "cluster": {"centre": "Si2", "centre's_charge": 0.52, "centre's_neighbours": [{"atoms": "Si2–Si5", "group": "SiH₃, which leaves", "length_ang": 2.355, "bond_order": 0.95, "charge": 0.36}, {"atoms": "Si2–O1", "group": "OH", "length_ang": 1.682, "bond_order": 0.74, "charge": -0.9, "hydrogen_bonds_accepted": 0, "angle_from_the_leaving_atom": 111}, {"atoms": "Si2–Si3", "group": "SiH₃", "length_ang": 2.348, "bond_order": 0.97, "charge": 0.39, "angle_from_the_leaving_atom": 110}, {"atoms": "Si2–Si4", "group": "SiH₃", "length_ang": 2.355, "bond_order": 0.95, "charge": 0.36, "angle_from_the_leaving_atom": 109}], "highest_filled_eV": -9.275, "lowest_empty_eV": 0.667}, "etchant_with_its_waters": {"molecules": "4 H₂O", "highest_filled_eV": -11.552}}, "mechanism": "associative: the centre takes a new group, and the bond breaks afterwards", "lowest_path_found": [{"point": "the reactants' complex", "molecules": "Si₄H₁₀O + 4 H₂O", "free_energy_at_25_C_kJ_per_mol": {"ωB97M-V": 12.5, "PBE0-D3(BJ)": 6.3, "r²SCAN-D4": 7.8, "LC-ωPBE-D3(BJ)": 10.4, "CCSD(T)": 14.5, "ωB97M-V in C-PCM": 14.8}, "energy_without_thermal_terms_by_ωB97M-V_kJ_per_mol": -33.4, "centre": "Si2", "centre's_charge": 0.5, "centre's_neighbours": [{"atoms": "Si2–Si5", "group": "SiH₃, which leaves", "length_ang": 2.357, "bond_order": 0.95, "charge": 0.34}, {"atoms": "Si2–O1", "group": "OH", "length_ang": 1.675, "bond_order": 0.74, "charge": -0.89, "hydrogen_bonds_accepted": 1, "angle_from_the_leaving_atom": 112}, {"atoms": "Si2–Si3", "group": "SiH₃", "length_ang": 2.354, "bond_order": 0.96, "charge": 0.37, "angle_from_the_leaving_atom": 109}, {"atoms": "Si2–Si4", "group": "SiH₃", "length_ang": 2.348, "bond_order": 0.97, "charge": 0.39, "angle_from_the_leaving_atom": 109}]}, {"point": "saddle 1", "what": "Between the two ends of its descents, Si2–O9 forms, H21 moves from O9 to O6 and H24 moves from O6 to O7.", "unstable_mode_per_cm": "403i", "that_mode_mostly_changes": ["O6–H24", "O7–H24"], "free_energy_at_25_C_kJ_per_mol": {"ωB97M-V": 94.5, "PBE0-D3(BJ)": 85.8, "r²SCAN-D4": 80.1, "LC-ωPBE-D3(BJ)": 97.6, "CCSD(T)": 110.8, "ωB97M-V in C-PCM": 102.3}, "energy_without_thermal_terms_by_ωB97M-V_kJ_per_mol": 48.1, "centre": "Si2", "centre's_charge": 0.79, "centre's_neighbours": [{"atoms": "Si2–Si5", "group": "SiH₃, which leaves", "length_ang": 2.578, "bond_order": 0.69, "charge": 0.08}, {"atoms": "Si2–O1", "group": "OH", "length_ang": 1.731, "bond_order": 0.63, "charge": -0.86, "hydrogen_bonds_accepted": 1, "angle_from_the_leaving_atom": 89}, {"atoms": "Si2–Si3", "group": "SiH₃", "length_ang": 2.351, "bond_order": 0.92, "charge": 0.31, "angle_from_the_leaving_atom": 88}, {"atoms": "Si2–Si4", "group": "SiH₃", "length_ang": 2.352, "bond_order": 0.92, "charge": 0.3, "angle_from_the_leaving_atom": 86}, {"atoms": "Si2–O9", "group": "OH", "length_ang": 1.808, "bond_order": 0.47, "charge": -0.89, "hydrogen_bonds_accepted": 1, "angle_from_the_leaving_atom": 174}], "other_changing_bonds": [{"atoms": "O6–H21", "length_ang": 1.03, "bond_order": 0.65}, {"atoms": "O6–H24", "length_ang": 1.259, "bond_order": 0.38}, {"atoms": "O7–H24", "length_ang": 1.162, "bond_order": 0.46}, {"atoms": "O9–H21", "length_ang": 1.527, "bond_order": 0.19}]}, {"point": "intermediate 1", "what": "an adduct", "molecules": "Si₄H₁₁O₂⁻ + H₃O⁺ + 2 H₂O", "free_energy_at_25_C_kJ_per_mol": {"ωB97M-V": 94.5, "PBE0-D3(BJ)": 86.6, "r²SCAN-D4": 80.4, "LC-ωPBE-D3(BJ)": 96.7, "CCSD(T)": 110.3, "ωB97M-V in C-PCM": 104.2}, "energy_without_thermal_terms_by_ωB97M-V_kJ_per_mol": 41.7, "centre": "Si2", "centre's_charge": 0.76, "centre's_neighbours": [{"atoms": "Si2–Si5", "group": "SiH₃, which leaves", "length_ang": 2.36, "bond_order": 0.91, "charge": 0.28}, {"atoms": "Si2–O1", "group": "OH", "length_ang": 1.731, "bond_order": 0.62, "charge": -0.87, "hydrogen_bonds_accepted": 1, "angle_from_the_leaving_atom": 123}, {"atoms": "Si2–Si3", "group": "SiH₃", "length_ang": 2.358, "bond_order": 0.92, "charge": 0.3, "angle_from_the_leaving_atom": 113}, {"atoms": "Si2–Si4", "group": "SiH₃", "length_ang": 2.496, "bond_order": 0.75, "charge": 0.16, "angle_from_the_leaving_atom": 90}, {"atoms": "Si2–O9", "group": "OH", "length_ang": 1.834, "bond_order": 0.45, "charge": -0.9, "hydrogen_bonds_accepted": 1, "angle_from_the_leaving_atom": 95}]}, {"point": "saddle 2", "what": "Between the two ends of its descents, Si2–Si5 breaks, H10 moves from O1 to Si5 and H23 moves from O7 to O1.", "unstable_mode_per_cm": "38i", "that_mode_mostly_changes": ["Si2–Si5", "Si5–H10"], "free_energy_at_25_C_kJ_per_mol": {"ωB97M-V": 105.1, "PBE0-D3(BJ)": 104.5, "r²SCAN-D4": 101.2, "LC-ωPBE-D3(BJ)": 119.3, "CCSD(T)": 119.2, "ωB97M-V in C-PCM": 115.5}, "energy_without_thermal_terms_by_ωB97M-V_kJ_per_mol": 61.9, "centre": "Si2", "centre's_charge": 1.05, "centre's_neighbours": [{"atoms": "Si2–Si5", "group": "SiH₃, which leaves", "length_ang": 3.648, "bond_order": 0.08, "charge": -0.26}, {"atoms": "Si2–O1", "group": "OH", "length_ang": 1.678, "bond_order": 0.69, "charge": -0.87, "hydrogen_bonds_accepted": 1, "angle_from_the_leaving_atom": 64}, {"atoms": "Si2–Si3", "group": "SiH₃", "length_ang": 2.36, "bond_order": 0.93, "charge": 0.33, "angle_from_the_leaving_atom": 81}, {"atoms": "Si2–Si4", "group": "SiH₃", "length_ang": 2.358, "bond_order": 0.92, "charge": 0.31, "angle_from_the_leaving_atom": 75}, {"atoms": "Si2–O9", "group": "OH", "length_ang": 1.681, "bond_order": 0.7, "charge": -0.87, "hydrogen_bonds_accepted": 1, "angle_from_the_leaving_atom": 163}], "other_changing_bonds": [{"atoms": "O1–H23", "length_ang": 1.566, "bond_order": 0.17}, {"atoms": "Si5–H10", "length_ang": 2.31, "bond_order": 0.16}, {"atoms": "O7–H23", "length_ang": 1.021, "bond_order": 0.66}], "other_imaginary_modes_counted_as_real_per_cm": ["54i"]}, {"point": "the products' complex", "molecules": "Si₃H₈O₂ + SiH₄ + 3 H₂O", "free_energy_at_25_C_kJ_per_mol": {"ωB97M-V": -77.0, "PBE0-D3(BJ)": -56.2, "r²SCAN-D4": -67.8, "LC-ωPBE-D3(BJ)": -65.3, "CCSD(T)": -69.9, "ωB97M-V in C-PCM": -73.1}, "energy_without_thermal_terms_by_ωB97M-V_kJ_per_mol": -113.9, "centre": "Si2", "centre's_charge": 1.07, "centre's_neighbours": [{"atoms": "Si2–Si5", "group": "SiH₄, which leaves", "length_ang": 4.244, "bond_order": 0, "charge": 0.57}, {"atoms": "Si2–O1", "group": "OH", "length_ang": 1.655, "bond_order": 0.77, "charge": -0.93, "hydrogen_bonds_accepted": 0}, {"atoms": "Si2–Si3", "group": "SiH₃", "length_ang": 2.366, "bond_order": 0.91, "charge": 0.28}, {"atoms": "Si2–Si4", "group": "SiH₃", "length_ang": 2.35, "bond_order": 0.95, "charge": 0.34}, {"atoms": "Si2–O7", "group": "OH", "length_ang": 1.652, "bond_order": 0.77, "charge": -0.92, "hydrogen_bonds_accepted": 0}]}], "barrier": {"at_25_C_kJ_per_mol": {"ωB97M-V": 105.1, "PBE0-D3(BJ)": 104.5, "r²SCAN-D4": 101.2, "LC-ωPBE-D3(BJ)": 119.3, "CCSD(T)": 119.2, "ωB97M-V in C-PCM": 115.5}, "range_over_the_methods_kJ_per_mol": 18.1, "that_range_as_percent_of_ωB97M-V's_barrier": 17, "by_ωB97M-V_it_runs": "from the separate reactants to saddle 2", "its_parts_by_ωB97M-V_kJ_per_mol": {"energy_in_a_vacuum": 128.2, "the_continuum": -66.3, "zero_point_energy": -0.5, "thermal_enthalpy": -0.8, "minus_T_times_entropy": 44.6}, "the_same_rise_by_the_structures'_B3LYP-D4_kJ_per_mol": 113.7}, "rates": [{"celsius": 25, "barrier_by_ωB97M-V_kJ_per_mol": 105.1, "log10_of_the_rate_per_second_in_pure_water": {"ωB97M-V": -5.6, "PBE0-D3(BJ)": -5.5, "r²SCAN-D4": -4.9, "LC-ωPBE-D3(BJ)": -8.1, "CCSD(T)": -8.1, "ωB97M-V in C-PCM": -7.4}}, {"celsius": 80, "barrier_by_ωB97M-V_kJ_per_mol": 114.1, "log10_of_the_rate_per_second_in_pure_water": {"ωB97M-V": -4.0, "PBE0-D3(BJ)": -3.9, "r²SCAN-D4": -3.4, "LC-ωPBE-D3(BJ)": -6.1, "CCSD(T)": -6.1, "ωB97M-V in C-PCM": -5.6}}, {"celsius": 160, "barrier_by_ωB97M-V_kJ_per_mol": 127.5, "log10_of_the_rate_per_second_in_pure_water": {"ωB97M-V": -2.4, "PBE0-D3(BJ)": -2.3, "r²SCAN-D4": -1.9, "LC-ωPBE-D3(BJ)": -4.1, "CCSD(T)": -4.1, "ωB97M-V in C-PCM": -3.7}}], "another_path": {"mechanism": "direct: no adduct of the new group was found to lie on the path", "points": ["the reactants' complex", {"point": "saddle 3", "what": "Between the two ends of its descents, Si2–O9 forms, Si2–Si5 breaks and H27 moves from O9 to O8.", "unstable_mode_per_cm": "42i", "that_mode_mostly_changes": ["Si2–Si5"], "free_energy_at_25_C_kJ_per_mol": {"ωB97M-V": 108.4, "PBE0-D3(BJ)": 108.6, "r²SCAN-D4": 104.6, "LC-ωPBE-D3(BJ)": 123.1, "CCSD(T)": 122.9, "ωB97M-V in C-PCM": 118.9}, "energy_without_thermal_terms_by_ωB97M-V_kJ_per_mol": 65.3, "centre": "Si2", "centre's_charge": 1.05, "centre's_neighbours": [{"atoms": "Si2–Si5", "group": "SiH₃, which leaves", "length_ang": 3.67, "bond_order": 0.08, "charge": -0.27}, {"atoms": "Si2–O1", "group": "OH", "length_ang": 1.667, "bond_order": 0.72, "charge": -0.89, "hydrogen_bonds_accepted": 1, "angle_from_the_leaving_atom": 64}, {"atoms": "Si2–Si3", "group": "SiH₃", "length_ang": 2.361, "bond_order": 0.93, "charge": 0.33, "angle_from_the_leaving_atom": 82}, {"atoms": "Si2–Si4", "group": "SiH₃", "length_ang": 2.357, "bond_order": 0.92, "charge": 0.3, "angle_from_the_leaving_atom": 77}, {"atoms": "Si2–O9", "group": "OH", "length_ang": 1.692, "bond_order": 0.69, "charge": -0.85, "hydrogen_bonds_accepted": 1, "angle_from_the_leaving_atom": 163}], "other_imaginary_modes_counted_as_real_per_cm": ["29i"]}, {"point": "intermediate 2", "what": "an intermediate with the bond broken and a new group on the centre", "molecules": "Si₃H₈O₂ + SiH₃⁻ + H₃O⁺ + 2 H₂O", "free_energy_at_25_C_kJ_per_mol": {"ωB97M-V": 98.9, "PBE0-D3(BJ)": 96.5, "r²SCAN-D4": 89.7, "LC-ωPBE-D3(BJ)": 114.2, "CCSD(T)": 113.1, "ωB97M-V in C-PCM": 107.2}, "energy_without_thermal_terms_by_ωB97M-V_kJ_per_mol": 55.7, "centre": "Si2", "centre's_charge": 1.05, "centre's_neighbours": [{"atoms": "Si2–Si5", "group": "SiH₃, which leaves", "length_ang": 4.033, "bond_order": 0, "charge": -0.21}, {"atoms": "Si2–O1", "group": "OH", "length_ang": 1.691, "bond_order": 0.66, "charge": -0.86, "hydrogen_bonds_accepted": 1, "angle_from_the_leaving_atom": 97}, {"atoms": "Si2–Si3", "group": "SiH₃", "length_ang": 2.352, "bond_order": 0.94, "charge": 0.34, "angle_from_the_leaving_atom": 150}, {"atoms": "Si2–Si4", "group": "SiH₃", "length_ang": 2.361, "bond_order": 0.93, "charge": 0.31, "angle_from_the_leaving_atom": 70}, {"atoms": "Si2–O9", "group": "OH", "length_ang": 1.649, "bond_order": 0.8, "charge": -0.89, "hydrogen_bonds_accepted": 1, "angle_from_the_leaving_atom": 49}]}, {"point": "saddle 4", "what": "Between the two ends of its descents, H10 moves from O1 to Si5, H22 moves from O7 to O1 and H26 moves from O9 to O7.", "unstable_mode_per_cm": "878i", "that_mode_mostly_changes": ["O1–H10", "Si5–H10"], "free_energy_at_25_C_kJ_per_mol": {"ωB97M-V": 99.3, "PBE0-D3(BJ)": 91.9, "r²SCAN-D4": 78.9, "LC-ωPBE-D3(BJ)": 109.5, "CCSD(T)": 115.4, "ωB97M-V in C-PCM": 108.1}, "energy_without_thermal_terms_by_ωB97M-V_kJ_per_mol": 65.3, "centre": "Si2", "centre's_charge": 1.06, "centre's_neighbours": [{"atoms": "Si2–Si5", "group": "SiH₃, which leaves", "length_ang": 3.976, "bond_order": 0, "charge": -0.07}, {"atoms": "Si2–O1", "group": "OH", "length_ang": 1.635, "bond_order": 0.84, "charge": -0.93, "hydrogen_bonds_accepted": 1, "angle_from_the_leaving_atom": 46}, {"atoms": "Si2–Si3", "group": "SiH₃", "length_ang": 2.364, "bond_order": 0.92, "charge": 0.29, "angle_from_the_leaving_atom": 72}, {"atoms": "Si2–Si4", "group": "SiH₃", "length_ang": 2.354, "bond_order": 0.93, "charge": 0.34, "angle_from_the_leaving_atom": 150}, {"atoms": "Si2–O8", "group": "OH", "length_ang": 1.689, "bond_order": 0.66, "charge": -0.88, "hydrogen_bonds_accepted": 1, "angle_from_the_leaving_atom": 96}], "other_changing_bonds": [{"atoms": "O1–H10", "length_ang": 1.169, "bond_order": 0.46}, {"atoms": "Si5–H10", "length_ang": 1.911, "bond_order": 0.46}, {"atoms": "O7–H26", "length_ang": 1.417, "bond_order": 0.26}, {"atoms": "O9–H26", "length_ang": 1.07, "bond_order": 0.58}]}, "the products' complex"], "barrier_at_25_C_kJ_per_mol": {"ωB97M-V": 108.4, "PBE0-D3(BJ)": 108.6, "r²SCAN-D4": 104.6, "LC-ωPBE-D3(BJ)": 123.1, "CCSD(T)": 122.9, "ωB97M-V in C-PCM": 118.9}}, "net_reaction": {"about": "That bond's reaction with the neutral reagent, between separate molecules in the continuum with no explicit water, each at 1 mol/L but for water, which is pure. Against eight measured equilibria, ωB97M-V's net reactions are 28 kJ/mol (109%) too favourable for the four in which HF replaces a borate's OH, and 6 (47%) off on average for the rest.", "smiles": "O + O[Si]([SiH3])([SiH3])[SiH3] >> O[Si](O)([SiH3])[SiH3] + [SiH4]", "free_energy_at_25_C_kJ_per_mol": {"ωB97M-V": -99.7, "PBE0-D3(BJ)": -76.8, "r²SCAN-D4": -91.1, "LC-ωPBE-D3(BJ)": -84.8, "CCSD(T)": -93.1, "ωB97M-V in C-PCM": -104.0}, "energy_without_thermal_terms_by_ωB97M-V_kJ_per_mol": -84.3}, "other_saddles_or_held_points": {"about": "These are the structures' own B3LYP-D4 energies, with no thermal terms, above the reactants' complex. None is on the paths above.", "list": [{"between": ["the reactants' complex", "an adduct"], "is_a_saddle": true, "energy_kJ_per_mol": 107.9, "changing_bonds_ang": ["O–H 1.53", "Si–O 1.83", "O–H 1.17", "O–H 1.03", "O–H 1.53", "O–H 1.26", "O–H 1.03"]}, {"between": ["the products' complex", "an intermediate with the bond broken and a new group on the centre"], "is_a_saddle": true, "energy_kJ_per_mol": 122.4, "changing_bonds_ang": ["O–H 1.17", "Si–H 1.91"]}, {"between": ["the reactants' complex", "the products' complex"], "is_a_saddle": true, "energy_kJ_per_mol": 129.1, "changing_bonds_ang": ["Si–Si 3.60", "Si–H 2.49", "O–H 1.39", "O–H 1.08"]}, {"between": ["intermediate 2", "an adduct"], "is_a_saddle": false, "energy_kJ_per_mol": 138.4, "changing_bonds_ang": ["Si–Si 4.62"]}]}, "starts_in_the_search": 8141, "series": ["Si–SiH₃, with OH or SiH₃ on the centre, in which what changes is the number of SiH₃ groups on the centre", "Si(OH)–SiH₃, with SiH₃ or GeH₃ on the centre, in which what changes is the number of GeH₃ groups on the centre", "M(OH) with three M′H₃ groups, one of which leaves, in which what changes is the elements M and M′", "Si(SiH₃)(OH)R–SiH₃, in which what changes is the group R on the centre", "Si(SiH₃)₂(OH)–SiH₃ with each etchant"], "structures_ang": {"the separate cluster": ["O 1.769 0.957 -0.796", "Si 0.400 0.199 -0.180", "Si 0.738 -2.098 -0.523", "Si 0.139 0.630 2.121", "Si -1.545 0.896 -1.312", "H 1.812 1.925 -0.749", "H 1.955 -2.570 0.191", "H -0.440 -2.839 0.001", "H 0.890 -2.403 -1.970", "H 1.317 0.153 2.893", "H -0.026 2.088 2.373", "H -1.073 -0.075 2.619", "H -1.761 2.358 -1.143", "H -2.724 0.178 -0.758", "H -1.449 0.602 -2.767"], "the reactants' complex": ["O -0.024 1.056 -0.951", "Si -0.114 -0.592 -1.238", "Si 1.681 -1.302 -2.585", "Si -2.162 -0.964 -2.325", "Si -0.083 -1.830 0.767", "O -1.001 1.303 3.081", "O 2.188 1.883 0.236", "O 1.713 1.128 2.798", "O -1.987 2.105 0.657", "H 0.824 1.390 -0.527", "H 1.671 -0.613 -3.904", "H 1.586 -2.768 -2.816", "H 2.980 -1.013 -1.919", "H -2.334 -2.421 -2.568", "H -3.292 -0.485 -1.484", "H -2.215 -0.254 -3.631", "H -0.203 -3.278 0.444", "H 1.185 -1.624 1.518", "H -1.216 -1.453 1.655", "H -1.398 1.569 2.212", "H -1.353 0.416 3.251", "H 2.066 1.597 1.181", "H 2.956 1.386 -0.084", "H 1.931 0.187 2.881", "H 0.727 1.169 2.908", "H -1.313 1.753 0.026", "H -2.812 1.656 0.416"], "saddle 1": ["O -1.212 -1.274 -0.123", "Si -0.579 0.193 -0.789", "Si -1.850 1.370 -2.378", "Si 1.605 1.025 -0.521", "Si 0.399 -1.188 -2.734", "O 0.118 1.445 2.852", "O 1.428 -0.571 3.119", "O -0.132 -2.334 2.111", "O -1.180 1.045 0.688", "H -1.224 -2.020 -0.740", "H -2.813 2.376 -1.835", "H -2.650 0.451 -3.242", "H -0.931 2.108 -3.293", "H 2.174 1.320 -1.867", "H 1.787 2.257 0.308", "H 2.485 -0.013 0.094", "H -0.444 -2.376 -3.129", "H 0.588 -0.455 -4.032", "H 1.750 -1.810 -2.498", "H 0.669 2.238 2.747", "H -0.401 1.320 1.972", "H 2.232 -0.532 2.573", "H 0.828 -1.304 2.716", "H 0.845 0.427 2.994", "H -0.850 -2.542 2.728", "H -2.071 0.779 0.966", "H -0.572 -1.934 1.312"], "intermediate 1": ["O -0.802 1.144 -0.735", "Si 0.782 0.527 -0.408", "Si 2.761 1.470 -1.278", "Si 0.797 2.214 1.432", "Si 1.179 -1.197 1.155", "O -2.716 0.451 1.001", "O -1.501 -2.250 -1.683", "O -2.681 -2.009 0.471", "O 0.505 -0.595 -1.832", "H -1.185 0.791 -1.555", "H 3.504 0.646 -2.281", "H 2.457 2.765 -1.958", "H 3.726 1.789 -0.185", "H 0.700 3.641 0.968", "H -0.349 2.090 2.400", "H 2.008 2.212 2.318", "H 1.543 -2.534 0.591", "H 2.274 -0.816 2.095", "H -0.030 -1.432 2.002", "H -1.998 0.799 0.402", "H -2.420 0.650 1.903", "H -2.102 -2.051 -2.418", "H -0.722 -1.602 -1.767", "H -2.697 -0.996 0.742", "H -2.156 -2.105 -0.473", "H 1.291 -1.114 -2.056", "H -2.167 -2.484 1.149"], "saddle 2": ["O -0.506 0.059 1.104", "Si 0.004 -1.236 0.166", "Si -1.487 -3.059 0.318", "Si 0.435 -0.568 -2.054", "Si -3.063 0.425 -0.906", "O 1.427 3.409 -0.467", "O 1.126 1.982 1.659", "O 3.110 0.397 1.870", "O 1.447 -1.596 0.950", "H -1.368 0.365 0.662", "H -0.725 -4.314 0.581", "H -2.237 -3.239 -0.950", "H -2.455 -2.870 1.431", "H 0.684 0.897 -2.131", "H -0.698 -0.907 -2.953", "H 1.650 -1.261 -2.575", "H -2.898 1.393 -2.070", "H -3.696 -0.723 -1.677", "H -4.342 1.014 -0.322", "H 1.131 2.903 -1.242", "H 0.877 4.210 -0.465", "H 1.238 2.559 0.822", "H 0.419 1.275 1.446", "H 1.991 1.434 1.790", "H 3.386 0.223 2.784", "H 1.945 -2.369 0.641", "H 2.604 -0.404 1.587"], "the products' complex": ["O 0.918 -1.999 -1.298", "Si -0.248 -1.392 -0.292", "Si -1.262 0.475 -1.334", "Si -1.750 -3.160 0.082", "Si -2.040 0.891 2.804", "O 2.429 2.086 -1.138", "O 0.352 -0.978 1.191", "O 1.779 1.282 1.436", "O 2.410 -0.231 -2.664", "H 1.494 -1.360 -1.800", "H -0.440 1.709 -1.201", "H -2.599 0.756 -0.744", "H -1.457 0.210 -2.786", "H -2.358 -3.602 -1.202", "H -1.053 -4.328 0.690", "H -2.850 -2.750 0.995", "H -1.105 0.363 3.826", "H -3.069 1.728 3.474", "H -2.708 -0.228 2.101", "H 1.720 2.659 -1.473", "H 3.236 2.622 -1.202", "H 0.875 -0.134 1.280", "H -1.299 1.729 1.831", "H 1.206 1.973 1.804", "H 2.019 1.607 0.536", "H 2.475 0.602 -2.140", "H 3.325 -0.529 -2.779"], "saddle 3": ["O -0.666 0.605 1.171", "Si -0.361 -0.885 0.488", "Si -1.900 -2.536 1.184", "Si -0.127 -0.748 -1.853", "Si -3.448 0.790 -0.577", "O 1.262 2.504 1.433", "O 3.516 0.823 -1.597", "O 2.958 0.699 0.912", "O 1.158 -1.196 1.165", "H -1.544 0.906 0.772", "H -1.172 -3.754 1.641", "H -2.787 -2.927 0.060", "H -2.734 -2.046 2.312", "H 0.366 0.601 -2.247", "H -1.406 -1.017 -2.558", "H 0.872 -1.750 -2.323", "H -4.190 -0.479 -0.974", "H -4.649 1.565 -0.042", "H -3.391 1.431 -1.959", "H 2.352 1.510 1.151", "H 0.478 1.897 1.386", "H 1.287 2.831 2.347", "H 2.780 1.211 -2.100", "H 4.282 1.385 -1.797", "H 3.193 0.768 -0.083", "H 1.522 -2.091 1.069", "H 2.349 -0.101 1.018"], "intermediate 2": ["O -0.150 0.213 -1.703", "Si 1.112 0.746 -0.712", "Si 3.126 0.678 -1.923", "Si 0.563 2.887 0.119", "Si -0.859 0.420 2.791", "O 0.513 -2.972 0.106", "O -1.452 -1.983 -1.172", "O -3.247 -1.423 0.567", "O 1.213 -0.370 0.498", "H -0.386 0.718 -2.498", "H 3.444 -0.718 -2.329", "H 4.243 1.200 -1.091", "H 3.024 1.515 -3.150", "H 1.418 3.237 1.284", "H -0.866 2.983 0.512", "H 0.811 3.895 -0.950", "H -1.094 -0.397 4.054", "H -0.897 1.805 3.416", "H -2.307 0.411 2.291", "H 1.142 -3.462 -0.446", "H -0.701 -2.491 -0.674", "H -1.020 -1.111 -1.445", "H -2.184 -1.753 -0.485", "H -2.911 -0.738 1.183", "H -4.051 -1.043 0.176", "H 0.585 -0.161 1.309", "H 0.929 -2.087 0.270"], "saddle 4": ["O 0.838 0.339 -0.750", "Si -0.570 -0.225 -1.359", "Si -2.191 1.493 -1.470", "Si -0.175 -1.245 -3.443", "Si 0.354 2.523 1.362", "O -0.772 -0.830 2.385", "O 2.614 -1.227 0.411", "O -1.114 -1.389 -0.262", "O 1.625 -1.500 2.674", "H 0.707 1.204 0.026", "H -3.379 1.015 -2.233", "H -2.660 1.905 -0.120", "H -1.656 2.692 -2.171", "H 0.247 -0.226 -4.441", "H -1.402 -1.914 -3.957", "H 0.901 -2.269 -3.335", "H 1.485 3.050 2.220", "H -0.574 2.010 2.456", "H -0.358 3.813 1.016", "H 0.608 -1.226 2.578", "H -0.810 0.143 2.444", "H 1.973 -0.628 -0.081", "H 3.460 -0.754 0.435", "H -0.970 -1.038 1.437", "H -1.926 -1.881 -0.467", "H 2.083 -1.397 1.713", "H 1.660 -2.438 2.931"]}, "run_times": ["search by a learned potential (OrbMol-v2) plus a model of solvation (27 atoms): 775 s on 32 vCPUs (AMD EPYC).", "convergence of saddles, with the descents to their ends, by B3LYP-D4 in C-PCM water, in PySCF, 10 runs (27 atoms): 452 to 1,967 s each on 8 vCPUs (AMD EPYC, Intel Xeon).", "relaxation of the lowest candidates by B3LYP-D4 in C-PCM water, in PySCF, 5 runs (27 atoms): 39 to 543 s each on 8 vCPUs (AMD EPYC).", "vibrations by B3LYP-D4 in C-PCM water, in PySCF, 9 runs (15 to 27 atoms): 125 to 1,041 s each on 16 vCPUs (AMD EPYC, Intel Xeon).", "search by a learned potential (OrbMol-v2) plus a model of solvation, 3 runs (12 to 15 atoms): 21 to 287 s each on 16 vCPUs (AMD EPYC).", "relaxation of the lowest candidates by B3LYP-D4 in C-PCM water, in PySCF, 5 runs (3 to 15 atoms): 15 to 133 s each on 4 vCPUs (AMD EPYC).", "vibrations by B3LYP-D4 in C-PCM water, in PySCF, 4 runs (3 to 13 atoms): 7 to 368 s each on 4 vCPUs (AMD EPYC, Intel Xeon).", "search by a learned potential (OrbMol-v2) plus a model of solvation, 2 runs (3 to 5 atoms): 10 to 16 s each on 4 vCPUs (AMD EPYC).", "def2-TZVPD single points in PySCF, in four functionals in SMD water, and in ωB97M-V also in C-PCM and a vacuum, 13 runs (3 to 27 atoms): 18 to 756 s each on 4 vCPUs (AMD EPYC, Intel Xeon)."]}